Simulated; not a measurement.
{"series": "Cu through monolayer 1H-MoS₂ with two S vacancies, one in each face and as close as they can be, under biaxial tension", "what_changes": "the strain", "about": "These values are gathered from the members' own records, and the series may have further members that aren't given here. A pair of members is compared in the methods that have both. The methods disagree on it if two put it in opposite orders, each by more than any stated margin, and it's otherwise too close to tell if one is within that margin. Signs are counted likewise. A percentage is null where the mean size is within the margin. Agreement between methods doesn't show that they're right.", "quantities": [{"quantity": "the barrier for one neutral atom to pass through, from where it lands on the upper face (0 where it falls into the opening; a low one can hide a deep trap, as it leaves out the energy to get away), in eV", "methods_and_checks": ["Plane-wave PAW DFT in our DFT code, on a neutral, free-standing sheet. r²SCAN+rVV10 (in TaS₂ and NbS₂, rev-vdW-DF2) relaxed the minima and paths, which the learned potential PET-MAD-S 1.6 proposed, and the other functionals are single points at its structures. The barriers are unchecked, as we found no measured one for a metal's passage through a known opening. Against related measurements, mostly on supported sheets or bulk crystals, r²SCAN+rVV10 missed two of our marks. Taking a top under the free atom's energy plus 0.3 eV as passable, it gave 4 of 5 reported outcomes (3 of them inferred with DFT's help), but not the only one that was blocked, Au at bilayer silica. For K on graphene it gave a binding 46% (0.46 eV) stronger, and a height just over 7% lower, than those on graphite, against marks of 25% and 7%. It met our marks on 6 bond lengths in graphene's holes (1.2% off on average; 4 are EXAFS fits of N-doped carbon powders) and on adatoms' sites and magnetism (5 of 6 right, but not Co's site). The search can miss a lower path or minimum. A second one, with other random starts and twice the effort, moved 5 of 58 random cases' barriers by over 0.1 eV: one down by 0.4 eV (53%), and four up by 8 to 14%. Another learned potential led DFT to a barrier over 0.1 eV lower in 2 of 27 (by 4 to 5%), and to such a deeper minimum in 1 of 28 (by 7% of its binding). Cells about twice as large moved 10 barriers by 0.05 eV on average (1.5% of their mean, but 45% of the smallest), and their binding energies by up to 7%, though the cases that depend most on the k-mesh weren't among them. In 4 cases VASP, on the same structures, differed by up to 0.02 eV in the barrier (at most 8%) and up to 0.13 eV in the binding energy (29% of that one)."], "members": [{"member": "0%", "r²SCAN+rVV10": 3.0, "HSE06+rVV10": 3.31, "rev-vdW-DF2": 3.05, "RPBE": 3.41}, {"member": "2%", "r²SCAN+rVV10": 1.87, "HSE06+rVV10": 2.08, "rev-vdW-DF2": 1.98, "RPBE": 2.34}, {"member": "4%", "note": "In r²SCAN+rVV10 the opening holds the atom 1.3 eV more tightly than the perfect sheet does, so getting away costs more than passing.", "r²SCAN+rVV10": 0.83, "HSE06+rVV10": 0.92, "rev-vdW-DF2": 1.04, "RPBE": 1.36}, {"member": "6%", "note": "A negative barrier means that those single points put the top's structure under the landing's, so that they show no barrier at that structure. In r²SCAN+rVV10 the opening holds the atom 1.4 eV more tightly than the perfect sheet does, so getting away costs more than passing.", "r²SCAN+rVV10": -0.03, "HSE06+rVV10": -0.04, "rev-vdW-DF2": 0.23, "RPBE": 0.42}], "agreement": {"margin": 0.1, "all methods": {"on_each_member's_sign": {"agree": 3, "disagree": 0, "too_close_to_tell": 1}, "on_each_pair's_order": {"agree": 6, "disagree": 0}}, "HSE06+rVV10 against r²SCAN+rVV10": {"on_each_member's_sign": {"agree": 3, "disagree": 0, "too_close_to_tell": 1}, "on_each_pair's_order": {"agree": 6, "disagree": 0}, "mean_difference": 0.15, "mean_absolute_difference_as_percent_of_the_mean_size": 10.8, "mean_absolute_difference_in_changes_between_members_as_percent_of_their_mean_size": 10.7}, "rev-vdW-DF2 against r²SCAN+rVV10": {"on_each_member's_sign": {"agree": 3, "disagree": 0, "too_close_to_tell": 1}, "on_each_pair's_order": {"agree": 6, "disagree": 0}, "mean_difference": 0.157, "mean_absolute_difference_as_percent_of_the_mean_size": 11.0, "mean_absolute_difference_in_changes_between_members_as_percent_of_their_mean_size": 7.2}, "RPBE against r²SCAN+rVV10": {"on_each_member's_sign": {"agree": 3, "disagree": 0, "too_close_to_tell": 1}, "on_each_pair's_order": {"agree": 6, "disagree": 0}, "mean_difference": 0.465, "mean_absolute_difference_as_percent_of_the_mean_size": 32.5, "mean_absolute_difference_in_changes_between_members_as_percent_of_their_mean_size": 3.8}}}, {"quantity": "the atom's binding energy in the deepest minimum that was found at the opening with the sheet's atoms in their places, from the free atom (positive where it binds), in eV", "methods_and_checks": ["Plane-wave PAW DFT in our DFT code, on a neutral, free-standing sheet. r²SCAN+rVV10 (in TaS₂ and NbS₂, rev-vdW-DF2) relaxed the minima and paths, which the learned potential PET-MAD-S 1.6 proposed, and the other functionals are single points at its structures. The barriers are unchecked, as we found no measured one for a metal's passage through a known opening. Against related measurements, mostly on supported sheets or bulk crystals, r²SCAN+rVV10 missed two of our marks. Taking a top under the free atom's energy plus 0.3 eV as passable, it gave 4 of 5 reported outcomes (3 of them inferred with DFT's help), but not the only one that was blocked, Au at bilayer silica. For K on graphene it gave a binding 46% (0.46 eV) stronger, and a height just over 7% lower, than those on graphite, against marks of 25% and 7%. It met our marks on 6 bond lengths in graphene's holes (1.2% off on average; 4 are EXAFS fits of N-doped carbon powders) and on adatoms' sites and magnetism (5 of 6 right, but not Co's site). The search can miss a lower path or minimum. A second one, with other random starts and twice the effort, moved 5 of 58 random cases' barriers by over 0.1 eV: one down by 0.4 eV (53%), and four up by 8 to 14%. Another learned potential led DFT to a barrier over 0.1 eV lower in 2 of 27 (by 4 to 5%), and to such a deeper minimum in 1 of 28 (by 7% of its binding). Cells about twice as large moved 10 barriers by 0.05 eV on average (1.5% of their mean, but 45% of the smallest), and their binding energies by up to 7%, though the cases that depend most on the k-mesh weren't among them. In 4 cases VASP, on the same structures, differed by up to 0.02 eV in the barrier (at most 8%) and up to 0.13 eV in the binding energy (29% of that one)."], "members": [{"member": "0%", "r²SCAN+rVV10": 3.13, "HSE06+rVV10": 2.97, "rev-vdW-DF2": 2.69, "RPBE": 2.08}, {"member": "2%", "r²SCAN+rVV10": 3.34, "HSE06+rVV10": 3.2, "rev-vdW-DF2": 2.89, "RPBE": 2.28}, {"member": "4%", "r²SCAN+rVV10": 3.59, "HSE06+rVV10": 3.49, "rev-vdW-DF2": 3.11, "RPBE": 2.5}, {"member": "6%", "r²SCAN+rVV10": 3.93, "HSE06+rVV10": 3.93, "rev-vdW-DF2": 3.32, "RPBE": 2.67}], "agreement": {"margin": 0.1, "all methods": {"on_each_member's_sign": {"agree": 4, "disagree": 0}, "on_each_pair's_order": {"agree": 6, "disagree": 0}}, "HSE06+rVV10 against r²SCAN+rVV10": {"on_each_member's_sign": {"agree": 4, "disagree": 0}, "on_each_pair's_order": {"agree": 6, "disagree": 0}, "mean_difference": -0.1, "mean_absolute_difference_as_percent_of_the_mean_size": 2.9, "mean_absolute_difference_in_changes_between_members_as_percent_of_their_mean_size": 19.6}, "rev-vdW-DF2 against r²SCAN+rVV10": {"on_each_member's_sign": {"agree": 4, "disagree": 0}, "on_each_pair's_order": {"agree": 6, "disagree": 0}, "mean_difference": -0.495, "mean_absolute_difference_as_percent_of_the_mean_size": 14.2, "mean_absolute_difference_in_changes_between_members_as_percent_of_their_mean_size": 20.4}, "RPBE against r²SCAN+rVV10": {"on_each_member's_sign": {"agree": 4, "disagree": 0}, "on_each_pair's_order": {"agree": 6, "disagree": 0}, "mean_difference": -1.11, "mean_absolute_difference_as_percent_of_the_mean_size": 31.9, "mean_absolute_difference_in_changes_between_members_as_percent_of_their_mean_size": 24.9}}}]}